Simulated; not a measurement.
{"formula": "TiRhCuZn", "space_group": "I-4m2", "property": "optical response and colour of a metal", "method": {"name": "r²SCAN", "program": "dft", "known_error": "In our tests on 21 metals, its reflectance near 633 nm missed the measured one by 4 percentage points in the median, but by 19 to 28 in copper, TiN and AuAl₂, and in an earlier test by 38 in VN."}, "notes": ["The spectrum is that of independent particles, without local fields or spin–orbit coupling. The free electrons' damping isn't calculated, but taken as 0.1 eV. The transitions between bands are smeared by 0.1 eV, and their lifetimes, which would smooth peaks and dips, are left out.", "A reflectance is a flat surface's at normal incidence, and the colour is that of its mirror reflection in daylight. They and ε are means over polarisations. The film is free-standing and has that mean ε, and the sunlight is AM1.5G. The sphere is far smaller than the wavelength, and a value for a range is a mean over photon energy. The dip is the lowest clear local minimum from 390 to 750 nm, and its place is only rough.", "r²SCAN puts the filled d bands of Cu too high, so any transitions from them begin too low, in a true metal by some tenths of an eV.", "The lowest plasmon is taken as the first energy at which ε₁ rises through zero with an ε₂ under 2, or under 5 if that zero is sharp. The strongest peak of energy loss can lie far higher. Over 8 eV ε₁ often grazes zero, so the plasmon can be many eV wide, and another zero could have counted. Its energy hasn't been tested against measurement."], "structure": {"cell": {"a": 3.842, "c": 7.32}, "sites": [["Ti", "2a", 0, 0, 0], ["Rh", "2c", 0, 0.5, 0.25], ["Cu", "2d", 0, 0.5, 0.75], ["Zn", "2b", 0, 0, 0.5]], "relaxed_in": "r²SCAN", "starting_structure": "a calculated one from the Alexandria database"}, "values": {"unscreened_plasma_energy_of_free_electrons_eV": 2.03, "least_unscreened_plasma_energy_over_polarisations_eV": 1.37, "polarisation_of_plasmon_and_onset": "across c", "lowest_plasmon_eV": 13.77, "interband_onset_eV": null, "reflectance_percent": {"450 nm": 53, "550 nm": 53, "633 nm": 56, "650 nm": 56}, "permittivity_at_633_nm": {"ε1": 5.0, "ε2": 27}, "dip_in_reflectance": {"wavelength_nm": 400, "reflectance_percent": 50}, "interband_ε2": {"0.5 eV": 66, "0.75 eV": 41, "1 eV": 32, "1.25 eV": 32, "1.5 eV": 30, "2 eV": 27, "3 eV": 19, "5 eV": 7.4}, "colour_CIELAB": {"L*": 78, "a*": 2, "b*": 1, "C*": 2}, "sunlight_absorbed_by_an_opaque_piece_percent": 44, "daylight_through_a_10_nm_film_percent": 19, "width_of_hyperbolic_range_eV": 0.0, "absorption_of_a_small_sphere_in_water_um2_per_um3": {"400 to 700 nm": 11, "700 to 1350 nm": 3.8}, "mean_interband_ε2_from_800_to_2500_nm": 37}, "ground_state": {"method": "r²SCAN", "program": "dft", "energy_above_hull_meV_per_atom": 68, "magnetic_order": "none"}, "notes_on_the_results": {"notes": ["The free electrons' plasma energy is 2.03 eV (2.3 across c and 1.4 along c). The plasmon is given for light polarised across c, where the crystal conducts best. That polarisation's ε₁ first rises through zero at 0.22 eV, but with an ε₂ of 100 that is too damped to count as a plasmon. The lowest zero that is sharp, or has little loss, is the plasmon at 13.77 eV.", "For light polarised across c, the ε₂ of the transitions between bands is already over 1 at 0.3 eV, the lowest energy that is looked at, so no onset is given. A clear window, in which it stays under 1 just above the plasmon, is looked for only where the plasmon lies under 5 eV.", "At 633 nm, depending on the polarisation, it reflects 58% across c and 51% along c, a contrast of 7 points.", "The absorption of a small sphere of it in water has no strong, clear peak between 0.5 and 5 eV, but rises to 70 μm² per μm³ by 5 eV. The sphere's plasmon needs ε₁ near −3.5 and a small ε₂.", "From 3.25 eV to 3.45 eV, ε₁ is negative for one polarisation and positive for another, and that is the widest of several such stretches. But to count as hyperbolic it has to be larger in size than ε₂ in both, and no such range is 0.05 eV wide. Within that stretch it comes nearest at 3.33 eV, where ε is −1.3 + 18i across c and 2.0 + 25i along c."]}, "run_times": {"this_property": ["r²SCAN single point with independent-particle optics (4 atoms, 1,024 k-points, 59 bands, k·p interpolation between the k-points): 44 s on 4 vCPUs (AMD EPYC)."]}}